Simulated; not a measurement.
{"reaction": "[Y(H₂O)₈]³⁺ + C₂H₃O₂⁻ ⇌ [Y(C₂H₃O₂)(H₂O)₆]²⁺ + 2 H₂O", "what": "Binding of C₂H₃O₂⁻, to give Y(III) with 1 × acetate, at a net charge of +2", "ligand": {"name": "acetate", "as_a_neutral_molecule": "C₂H₄O₂", "SMILES_without_its_movable_protons,_and_with_its_donors_numbered": "[O-:1]C(C)=[O:2]"}, "about": "An equilibrium in water at 25 °C and infinite dilution, of the sort that decides what wet etches, cleans and polishes dissolve and keep in solution. A complex here has one central atom, and is given in its lowest form found, with whatever number of bound waters that has. Ions and ligands are crossed to fill series, so many of these species would really precipitate, polymerise or react further, or form too slowly to be seen, and none of that is considered.", "series": ["Binding of C₂H₃O₂⁻, to give M(III) with 1 × acetate, at a net charge of +2", "Binding of L, with a charge of −1, to give Y(III) with 1 × L, at a net charge of +2", "Binding of C₂H₃O₂⁻, to give Y(III) with n × acetate, at a net charge of +3 − n"], "method": {"solvent": "There are two models of the water, both inside a continuum. The fuller one gives each solute 12 explicit outer waters, beyond any that are bound to its centre. The other has no outer waters. The continuum has no hydrogen bonds, and hydrates small or highly charged ions too weakly, so without outer waters a reaction that neutralises charge is often too favourable by many powers of ten.", "structures": "The learned potential OrbMol-v2, with a cheap continuum and corrections from DFT, searched the number of bound waters, the donors, the protons' places, the shape and the conformation. The lowest forms were then relaxed in B3LYP-D4 by PySCF, in C-PCM water with SMD's radii, with def2-SVP on H to F, def2-TZVP on heavier atoms (less the main groups' f functions), and diffuse functions on N, chalcogens and halogens. They were ranked by their free energy in ωB97M-V, the main method, less 8 kJ/mol for each bound water, which is our estimate of its gain from outer waters. The lowest was given outer waters, as were any close second and any likely form with one or two more bound waters, which may last only among outer ones. The lowest of those was then taken, by that method and the potential's vibrations, or by DFT's own where those were in doubt. It's used in every method. The model with no outer waters uses the form from which that cluster was begun, which needn't be its own lowest. Except under its clusters, a species is described below as it is with no outer waters.", "outer_waters": "The learned potential searched about 250 arrangements of the outer waters on that form, and B3LYP-D4 relaxed the whole of the likeliest cluster in which the solute keeps its protons and ligands. Its vibrations are from one-sided differences of DFT's forces, less the potential's estimate of their anharmonic error. A solute X has the chemical potential of X(H₂O)₁₂, less that of (H₂O)₁₂ at a twelfth of the liquid's concentration. One minimum so stands for the liquid's many arrangements. Bound waters may come off as it relaxes, which leaves more than 12 outer ones, and those further ones are subtracted at water's own chemical potential. The solute's conformation isn't searched again among the waters, so it may keep an inner hydrogen bond that they would really open. A free ligand, or an ion with only water's ligands, usually has the mean of two or three independent searches. Any CCSD(T) value with outer waters is ωB97M-V's, plus what CCSD(T) changes in the reaction without them, in which each proton is for this counted as H₃O⁺ less H₂O. There is none if a species has another form among the waters.", "free_energies": "All methods share the terms for nuclear motion: a rigid rotor with B3LYP-D4's unscaled harmonic vibrations, from differences of its forces, with Grimme's free-rotor entropy for modes under about 100 cm⁻¹. Small imaginary wavenumbers, which waters' nearly free turns often give, count as real. The terms include the spin's multiplicity and the symmetry number, which for a complex and its clusters is that of its donors on the nearest ideal polyhedron, halved if it's chiral and its ligand isn't. A linear complex has the whole molecule's, if that is larger. Other forms, conformers and orbital degeneracy aren't counted. Solutes are at 1 mol/L, and water is the pure liquid.", "energies": "Final energies are single points by PySCF, in the def2-TZVPD basis with density fitting, in SMD's continuum of water at 25 °C, with SMD18's radii for Br and I and at least 2 Å for each metal. Elements past Kr have def2's scalar-relativistic core potentials, and there is no other relativity, no spin–orbit coupling and no counterpoise correction. The second continuum is C-PCM, with 1.2 times the van der Waals radii (1.32 Å for H, and at least 2.4 Å for metals) and no surface tensions. The values in a vacuum are on the same structures. There most ions with two or more negative charges don't bind their last electrons, which only the basis holds in. CCSD(T) is a composite estimate of its basis limit in a vacuum, with ωB97M-V's solvation energy added: Hartree–Fock in quadruple zeta, MP2's correlation extrapolated from triple and quadruple zeta (both by PySCF), and Psi4's DLPNO-CCSD(T) less its local MP2 in triple zeta, with its normal cut-offs, but for a tight one on pairs and looser ones on triples. The bases are jun-cc-pV(n+d)Z for H, B to F and Al to Cl, cc-pwCVnZ for the d block, and aug-cc-pwCVnZ less its highest diffuse shell for the heavier p block, with core potentials from Cu on. The d block's outer cores and the heavier p block's d shells are correlated, and other cores are frozen. On 14 small reactions of ours, the local approximation was 0.014 eV (0.6% of their mean size) from canonical CCSD(T) on average, and at most 0.04 eV (3%), and bound every complex a little too weakly.", "water": "With outer waters, a water molecule's chemical potential is the step from (H₂O)₁₂ to (H₂O)₁₃, by the means of about 16 searches of each. Without them, it's that of one molecule in the continuum, at 55.34 mol/L.", "properties": "Charges, spins and Wiberg's bond orders are of ωB97M-V's orbitals in SMD, in intrinsic atomic orbitals that are built on the free atoms' Hartree–Fock orbitals. The frontier levels are that calculation's too, where the lowest empty one is often a diffuse state, and the dipole is about the centre of mass.", "tests": "Of 464 species that were searched again with twice the starts, 13 came out over 14 kJ/mol lower with outer waters, which is 2.5 powers of ten in a constant, and 13 as much higher. The largest fall was 25 kJ/mol. Of 925 searches of outer waters on ions that had several, 1 ended over 25 kJ/mol above their middle one, or the lower of two. Such a stray is left out, but wouldn't be noticed in a complex with a ligand, which nearly always has only one. In 189 reactions with no outer waters, ωB97M-V/def2-QZVPPD was 2.9 kJ/mol from the main method on average (4.2% of their free energies' mean size). In 189 reactions with no outer waters, ωB97M-V by Psi4 was 0.9 kJ/mol from the main method on average (1.3% of their free energies' mean size).", "runs": "The runs below include those on rival forms, whose warnings needn't apply to the forms that are used."}, "results": [{"model": "with 12 outer waters", "equation": "[Y(H₂O)₈]³⁺ + C₂H₃O₂⁻ ⇌ [Y(C₂H₃O₂)(H₂O)₆]²⁺ + 2 H₂O", "known_error": "Against 553 binding constants that were measured, or follow from measured constants, ωB97M-V's values with 12 outer waters were 2.5 powers of ten off on average (50% of their mean size), with a mean error of +1.8. The other methods' average misses were: PBE0-D3(BJ) 3.3, r²SCAN-D4 2.9, CCSD(T) 2.5 (on 131). Between like-charged cases that differ only in the ion or the ligand, the 2741 changes were off by 67% of their measured mean size, and 92% of the 1754 of a power of ten or more had the right sign. Within one oxidation state, the 2708 changes were off by 67% of their measured mean size, and 92% of the 1736 of a power of ten or more had the right sign. The check of ωB97M-V, whose marks were 2 powers of ten, 50% and 85%, was missed. For the 270 with a ligand that we class, like this one, as binding by one donor, the mean error was +0.3, with a standard deviation of 1.9. For the 51 with this case's charges, the mean error was +0.3, with a standard deviation of 2.1. For the 5 with this ion, the mean error was +0.7, with a standard deviation of 1.1. For the 17 with this ligand, the mean error was +0.6, with a standard deviation of 1.3.", "scatter": "Independent searches of one solute's outer waters scatter by about 6 kJ/mol, which here is a standard deviation of about 1.4 in the value.", "log₁₀ K of binding": {"ωB97M-V": 4.4, "PBE0-D3(BJ)": 6.3, "r²SCAN-D4": 4.9, "CCSD(T)": 5.5}, "agreement": "The 4 methods agree in sign, and span 1.9, or 43% of ωB97M-V's value. They share the structures and the model of the water, whose errors aren't in that spread."}, {"model": "with no outer waters", "equation": "[Y(H₂O)₈]³⁺ + C₂H₃O₂⁻ ⇌ [Y(C₂H₃O₂)(H₂O)₆]²⁺ + 2 H₂O", "known_error": "Against 553 binding constants that were measured, or follow from measured constants, ωB97M-V's values with no outer waters were 9.3 powers of ten off on average (185% of their mean size), with a mean error of +9.3. The other methods' average misses were: PBE0-D3(BJ) 10.0, r²SCAN-D4 10.1, LC-ωPBE-D3(BJ) 10.4, CCSD(T) 9.1 (on 188). Between like-charged cases that differ only in the ion or the ligand, the 2741 changes were off by 121% of their measured mean size, and 93% of the 1754 of a power of ten or more had the right sign. Within one oxidation state, the 2708 changes were off by 120% of their measured mean size, and 93% of the 1736 of a power of ten or more had the right sign. The check of ωB97M-V, whose marks were 2 powers of ten, 50% and 85%, was missed. For the 270 with a ligand that we class, like this one, as binding by one donor, the mean error was +6.9, with a standard deviation of 5.1. For the 51 with this case's charges, the mean error was +10.5, with a standard deviation of 5.4. For the 5 with this ion, the mean error was +8.9, with a standard deviation of 4.3. For the 17 with this ligand, the mean error was +5.8, with a standard deviation of 2.4.", "log₁₀ K of binding": {"ωB97M-V": 8.0, "PBE0-D3(BJ)": 7.9, "r²SCAN-D4": 8.1, "LC-ωPBE-D3(BJ)": 8.1, "CCSD(T)": 9.1}, "agreement": "The 5 methods agree in sign, and span 1.2, or 15% of ωB97M-V's value. They share the structures and the model of the water, whose errors aren't in that spread.", "in_another_continuum": {"ωB97M-V in C-PCM": 13.8}}], "free_energy's_parts_kJ_per_mol": {"ωB97M-V energy in a vacuum": -1176.5, "ωB97M-V SMD solvation": 1137.1, "B3LYP-D4 nuclear motion, with spin and symmetry": -6.4, "total with no outer waters": -45.8, "ωB97M-V change to the model with outer waters": 20.4, "total with 12 outer waters": -25.4}, "species": [{"species": "[Y(H₂O)₈]³⁺", "spin": "singlet", "coordination_number": 8, "shape": "square antiprismatic", "bonds_to_the_centre": [{"donor": "H₂O", "B3LYP-D4_lengths_Å": [2.389, 2.391, 2.397, 2.399, 2.399, 2.401, 2.405, 2.406], "ωB97M-V_bond_orders": [0.32, 0.32, 0.32, 0.32, 0.32, 0.32, 0.31, 0.31]}], "ωB97M-V_charges_e": {"Y": 1.52, "H₂O, on average": 0.18}, "most_positive_proton": {"on": "O", "ωB97M-V_charge_e": 0.436, "B3LYP-D4_bond_length_Å": 0.971}, "ωB97M-V_levels_eV": {"highest filled": -12.444, "lowest empty": 0.208}, "ωB97M-V_dipole_D": 4.04, "ωB97M-V_SMD_solvation_energy_kJ_per_mol": -1834.4, "CCSD_T1_diagnostic": 0.0097, "B3LYP-D4_zero_point_energy_kJ_per_mol": 503.0, "symmetry_number": 8, "searched": {"relaxations by the learned potential": 264, "constitutions ranked by DFT": 12, "forms that DFT began to relax": 6}, "other_forms": [{"form": "[Y(H₂O)₉]³⁺", "spin": "singlet", "shape": "tricapped trigonal prismatic", "donors": {"H₂O": 9}, "free_energy_above_it_with_no_outer_waters_kJ_per_mol": {"ωB97M-V": 13.3, "PBE0-D3(BJ)": 19.5, "r²SCAN-D4": 11.7, "LC-ωPBE-D3(BJ)": 20.9}}], "forms_compared_with_outer_waters": {"about": "Each is from its own search, and as DFT left it. Their free energies are by ωB97M-V and the learned potential's vibrations, and are unsure by about 10 kJ/mol. ", "forms": [{"form": "[Y(H₂O)₈]³⁺", "spin": "singlet", "shape": "square antiprismatic", "donors": {"H₂O": 8}, "free_energy_kJ_per_mol": 0}, {"form": "[Y(H₂O)₉]³⁺", "spin": "singlet", "shape": "tricapped trigonal prismatic", "donors": {"H₂O": 9}, "free_energy_kJ_per_mol": 8}]}, "its_clusters_with_outer_waters": [{"hydrogen_bonds_given_to_the_outer_waters": 13, "hydrogen_bonds_taken_from_them": 3, "ωB97M-V_charge_on_them_e": 0.74, "B3LYP-D4_bonds_to_the_centre_Å": {"H₂O": [2.378, 2.38, 2.394, 2.396, 2.405, 2.412, 2.413, 2.464]}, "ωB97M-V_chemical_potential_less_that_with_no_outer_waters_kJ_per_mol": -17.4}, {"hydrogen_bonds_given_to_the_outer_waters": 15, "hydrogen_bonds_taken_from_them": 4, "ωB97M-V_charge_on_them_e": 0.79, "B3LYP-D4_bonds_to_the_centre_Å": {"H₂O": [2.383, 2.395, 2.408, 2.412, 2.413, 2.431, 2.438, 2.44]}, "ωB97M-V_chemical_potential_less_that_with_no_outer_waters_kJ_per_mol": -18.0}]}, {"species": "C₂H₃O₂⁻", "spin": "singlet", "ωB97M-V_most_negative_donor's_charge_e": -0.8, "ωB97M-V_levels_eV": {"highest filled": -9.431, "lowest empty": 1.207}, "ωB97M-V_dipole_D": 5.56, "ωB97M-V_SMD_solvation_energy_kJ_per_mol": -301.2, "CCSD_T1_diagnostic": 0.0168, "B3LYP-D4_zero_point_energy_kJ_per_mol": 126.5, "symmetry_number": 1, "searched": {"relaxations by the learned potential": 132, "constitutions ranked by DFT": 1, "forms that DFT began to relax": 1}, "its_clusters_with_outer_waters": [{"hydrogen_bonds_given_to_the_outer_waters": 0, "hydrogen_bonds_taken_from_them": 5, "ωB97M-V_charge_on_them_e": -0.38, "ωB97M-V_chemical_potential_less_that_with_no_outer_waters_kJ_per_mol": -10.3}, {"hydrogen_bonds_given_to_the_outer_waters": 0, "hydrogen_bonds_taken_from_them": 6, "ωB97M-V_charge_on_them_e": -0.39, "ωB97M-V_chemical_potential_less_that_with_no_outer_waters_kJ_per_mol": -15.6}, {"hydrogen_bonds_given_to_the_outer_waters": 0, "hydrogen_bonds_taken_from_them": 5, "ωB97M-V_charge_on_them_e": -0.39, "ωB97M-V_chemical_potential_less_that_with_no_outer_waters_kJ_per_mol": -14.6}]}, {"species": "[Y(C₂H₃O₂)(H₂O)₆]²⁺", "spin": "singlet", "coordination_number": 8, "shape": "dodecahedral", "bonds_to_the_centre": [{"donor": "carboxyl O of C₂H₃O₂", "B3LYP-D4_lengths_Å": [2.367, 2.401], "ωB97M-V_bond_orders": [0.34, 0.31]}, {"donor": "H₂O", "B3LYP-D4_lengths_Å": [2.39, 2.396, 2.399, 2.402, 2.407, 2.426], "ωB97M-V_bond_orders": [0.33, 0.32, 0.32, 0.32, 0.3, 0.3]}], "ωB97M-V_charges_e": {"Y": 1.5, "C₂H₃O₂": -0.58, "H₂O, on average": 0.18}, "most_positive_proton": {"on": "O", "ωB97M-V_charge_e": 0.437, "B3LYP-D4_bond_length_Å": 0.971}, "ωB97M-V_levels_eV": {"highest filled": -10.855, "lowest empty": 0.326}, "ωB97M-V_dipole_D": 15.76, "ωB97M-V_SMD_solvation_energy_kJ_per_mol": -936.9, "CCSD_T1_diagnostic": 0.0123, "B3LYP-D4_zero_point_energy_kJ_per_mol": 511.3, "symmetry_number": 1, "searched": {"relaxations by the learned potential": 176, "constitutions ranked by DFT": 21, "forms that DFT began to relax": 9}, "other_forms": [{"form": "[Y(C₂H₃O₂)(H₂O)₇]²⁺", "spin": "singlet", "shape": "square antiprismatic", "donors": {"carboxyl O of C₂H₃O₂": 1, "H₂O": 7}, "free_energy_above_it_with_no_outer_waters_kJ_per_mol": {"ωB97M-V": 5.1, "PBE0-D3(BJ)": 3.6, "r²SCAN-D4": 1.8, "LC-ωPBE-D3(BJ)": 7.9}}, {"form": "[Y(C₂H₃O₂)(H₂O)₈]²⁺", "spin": "singlet", "shape": "tricapped trigonal prismatic", "donors": {"carboxyl O of C₂H₃O₂": 1, "H₂O": 8}, "free_energy_above_it_with_no_outer_waters_kJ_per_mol": {"ωB97M-V": 18.6, "PBE0-D3(BJ)": 22.7, "r²SCAN-D4": 13.6, "LC-ωPBE-D3(BJ)": 28.7}}], "B3LYP-D4_harmonic_wavenumbers_cm⁻¹": "20 43 55 62 66 75 84 89 97 110 114 121 131 135 139 145 166 173 184 192 221 232 248 249 261 278 286 295 302 308 317 336 340 357 429 464 477 480 486 495 600 613 694 960 1015 1050 1348 1393 1420 1493 1518 1566 1566 1571 1573 1578 1623 3044 3130 3168 3750 3751 3752 3753 3756 3757 3825 3828 3830 3831 3835 3836", "B3LYP-D4_atoms_Å": "Y 0.000 0.000 0.000; O 1.755 0.758 1.396; C 2.400 -0.341 1.334; C 3.722 -0.486 2.031; O 1.916 -1.295 0.648; H 3.932 -1.540 2.258; H 4.506 -0.116 1.349; H 3.750 0.124 2.944; O -0.308 -2.067 -1.195; O 1.436 0.216 -1.906; O -1.441 1.244 1.459; O -0.821 -1.446 1.733; O -1.908 0.306 -1.406; O 0.142 2.367 -0.516; H -1.752 -1.419 2.006; H 0.333 -2.764 -0.979; H 1.001 2.777 -0.325; H -2.270 0.889 1.819; H -2.353 1.169 -1.430; H 1.280 0.923 -2.552; H -1.180 -2.489 -1.131; H -0.087 2.647 -1.416; H 1.642 -0.579 -2.423; H -1.901 -0.019 -2.321; H -0.597 -2.387 1.653; H -1.638 2.147 1.161", "forms_compared_with_outer_waters": {"about": "Each is from its own search, and as DFT left it. Their free energies are by ωB97M-V and the learned potential's vibrations, and are unsure by about 10 kJ/mol. ", "forms": [{"form": "[Y(C₂H₃O₂)(H₂O)₆]²⁺", "spin": "singlet", "shape": "dodecahedral", "donors": {"carboxyl O of C₂H₃O₂": 2, "H₂O": 6}, "free_energy_kJ_per_mol": 0}, {"form": "[Y(C₂H₃O₂)(H₂O)₇]²⁺", "spin": "singlet", "shape": "dodecahedral", "donors": {"carboxyl O of C₂H₃O₂": 1, "H₂O": 7}, "free_energy_kJ_per_mol": 10}, {"form": "[Y(C₂H₃O₂)(H₂O)₈]²⁺", "spin": "singlet", "shape": "capped square antiprismatic", "donors": {"carboxyl O of C₂H₃O₂": 1, "H₂O": 8}, "free_energy_kJ_per_mol": 23}, {"form": "[Y(C₂H₃O₂)(H₂O)₈]²⁺", "spin": "singlet", "shape": "tricapped trigonal prismatic", "donors": {"carboxyl O of C₂H₃O₂": 1, "H₂O": 8}, "free_energy_kJ_per_mol": 36}]}, "its_clusters_with_outer_waters": [{"hydrogen_bonds_given_to_the_outer_waters": 11, "hydrogen_bonds_taken_from_them": 3, "ωB97M-V_charge_on_them_e": 0.6, "B3LYP-D4_bonds_to_the_centre_Å": {"carboxyl O of C₂H₃O₂": [2.413, 2.435], "H₂O": [2.36, 2.363, 2.397, 2.423, 2.434, 2.443]}, "ωB97M-V_chemical_potential_less_that_with_no_outer_waters_kJ_per_mol": -28.8}], "the_first_cluster's_B3LYP-D4_atoms_Å": "Y 0.000 0.000 0.000; O 1.870 0.201 1.512; C 2.288 -0.979 1.307; C 3.479 -1.527 2.039; O 1.677 -1.706 0.457; H 3.201 -2.472 2.531; H 4.269 -1.760 1.308; H 3.860 -0.813 2.779; O -0.843 -1.810 -1.373; O 1.393 0.058 -1.904; O -1.108 1.515 1.564; O -0.941 -1.340 1.704; O -1.990 0.784 -1.082; O 0.826 2.274 -0.261; H -1.753 -0.998 2.143; H -0.252 -2.560 -1.635; H 1.790 2.281 -0.355; H -1.903 1.141 2.008; H -2.183 1.746 -0.938; H 1.078 0.615 -2.654; H -1.686 -2.242 -1.081; H 0.487 2.834 -1.005; H 1.799 -0.756 -2.305; H -2.061 0.586 -2.043; H -1.066 -2.316 1.617; H -1.423 2.309 1.088; O -2.192 3.372 -0.405; H -3.018 3.872 -0.485; H -1.595 3.705 -1.113; O -1.486 -3.993 1.360; H -1.930 -4.432 2.101; H -2.190 -3.784 0.698; O 0.728 -3.930 -2.046; H 0.334 -4.663 -2.541; H 0.910 -4.265 -1.125; O -1.730 -0.346 -3.549; H -2.413 -0.761 -4.096; H -1.390 -1.041 -2.938; O 2.571 -2.134 -2.938; H 2.601 -2.124 -3.906; H 1.949 -2.866 -2.705; O -3.159 -2.979 -0.528; H -3.659 -2.152 -0.293; H -3.693 -3.448 -1.185; O 0.188 1.537 -3.908; H 0.572 1.593 -4.796; H -0.550 0.883 -3.965; O -3.160 -0.005 2.543; H -3.716 -0.198 1.745; H -3.738 -0.034 3.319; O 1.162 -4.385 0.559; H 0.235 -4.356 0.882; H 1.457 -3.444 0.618; O -6.602 0.296 -0.796; H -6.775 1.232 -0.608; H -6.707 0.219 -1.758; O -4.148 -0.554 0.104; H -3.446 -0.040 -0.357; H -5.011 -0.226 -0.244; O -0.250 3.699 -2.313; H 0.214 4.486 -2.636; H -0.138 3.002 -3.007"}], "run_times": ["a search by a learned potential (OrbMol-v2, with a cheap continuum), with single points by B3LYP-D4 in C-PCM water in PySCF, 3 runs (3 to 31 atoms): 18 to 387 s each on 8 vCPUs (AMD EPYC, Intel Xeon).", "relaxation of the likeliest forms by B3LYP-D4 in C-PCM water, in PySCF (28 atoms): 905 s on 8 vCPUs (AMD EPYC).", "a search by a learned potential (OrbMol-v2, with a cheap continuum), with single points and forces by B3LYP-D4 in C-PCM water in PySCF, 2 runs (31 to 32 atoms): 241 to 1,465 s each on 8 vCPUs (Intel Xeon).", "relaxation of the likeliest forms by B3LYP-D4 in C-PCM water, in PySCF, 2 runs (3 to 7 atoms): 17 to 29 s each on 4 vCPUs (AMD EPYC).", "vibrations by B3LYP-D4 in C-PCM water, in PySCF, 2 runs (3 to 7 atoms): 5 to 31 s each on 4 vCPUs (AMD EPYC).", "def2-TZVPD single points in PySCF, in four functionals in SMD water, and in ωB97M-V also in C-PCM and a vacuum, 8 runs (3 to 28 atoms): 11 to 1,297 s each on 4 vCPUs (AMD EPYC, Intel Xeon).", "vibrations by B3LYP-D4 in C-PCM water, in PySCF, 5 runs (25 to 32 atoms): 688 to 1,707 s each on 16 vCPUs (AMD EPYC).", "a search of outer waters by a learned potential (OrbMol-v2, with a cheap continuum), 11 runs (43 to 68 atoms): 577 to 1,445 s each on 32 vCPUs (AMD EPYC, Intel Xeon).", "relaxation with outer waters by B3LYP-D4 in C-PCM water, in PySCF, 8 runs (43 to 64 atoms): 378 to 1,132 s each on 16 vCPUs (AMD EPYC).", "def2-TZVPD single points in PySCF, in three functionals in SMD water, 8 runs (61 to 68 atoms): 962 to 1,546 s each on 32 vCPUs (AMD EPYC, Intel Xeon).", "vibrations with outer waters by B3LYP-D4 in C-PCM water, in PySCF, 12 runs (43 to 62 atoms): 1,061 to 2,887 s each on 32 vCPUs (AMD EPYC, Intel Xeon).", "def2-TZVPD single points in PySCF, in three functionals in SMD water, 3 runs (43 atoms): 897 to 1,159 s each on 8 vCPUs (AMD EPYC).", "relaxation of the likeliest forms by B3LYP-D4 in C-PCM water, in PySCF (32 atoms): 1,211 s on 16 vCPUs (AMD EPYC).", "def2-TZVPD single points in PySCF, in four functionals in SMD water, and in ωB97M-V also in C-PCM and a vacuum, 2 runs (29 to 32 atoms): 590 to 845 s each on 8 vCPUs (AMD EPYC).", "a search for forms with more bound waters by a learned potential (OrbMol-v2, with a cheap continuum), with single points by B3LYP-D4 in C-PCM water in PySCF (32 atoms): 145 s on 8 vCPUs (AMD EPYC).", "relaxation with outer waters by B3LYP-D4 in C-PCM water, in PySCF, 3 runs (65 to 68 atoms): 618 to 928 s each on 32 vCPUs (AMD EPYC, Intel Xeon)."]}